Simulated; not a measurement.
{"formula": "Zr3In3Al2", "space_group": "P-62m", "property": "relaxed structure and formation energy", "method": {"name": "r²SCAN", "program": "dft", "known_error": "On alloys and other crystals with few anions or none in our tests, it missed measured formation enthalpies by 0.05 eV per atom and volumes by 1.5% on average. Its competing phases and elements may have used any of our builds. Put on one zero, their energies agreed within 0.13 meV per atom in nine of ten, but about one magnetic run in fifty ended in another state."}, "notes": ["A learned potential took the relaxation's first steps, and DFT finished it. No distortion of lower symmetry was looked for, except any that an order of spins or orbitals brings, so the crystal may be unstable against one.", "The hull is built from a list of measured and predicted phases of these elements, in the same method. Most of those were relaxed by a learned potential and then loosely by DFT, which in a few left the potential's cell as it was.", "In our tests the cohesive energies of 22 transition metals missed by 0.4 eV per atom on average, and a compound carries its elements' errors in proportion.", "The states at the Fermi level are averaged over about 0.1 eV.", "The formation energy is relative to ω-Zr (lower in r²SCAN than its usual form), tetragonal In and fcc Al.", "Our list of phases has no other structure of this formula, so none was compared."], "values": {"formation_energy_eV_per_atom": -0.397, "energy_above_hull_meV_per_atom": 94, "cohesive_energy_eV_per_atom": 4.33, "band_gap_eV": 0.0, "states_at_fermi_level_per_eV_per_atom": 0.46, "unenhanced_sommerfeld_coefficient_mJ_per_K2_per_mol_of_atoms": 1.09, "density_g_per_cm3": 6.65, "volume_Å3_per_atom": 20.97, "magnetic_order": "none", "dimensions_of_bonding": 3, "is_polar": false, "nearest_neighbours_Å": {"Zr–Al": 2.86, "In–Al": 2.95}, "neighbours": {"Zr": "4 Al at 2.86 Å, 6 In (4 at 3.14 and 2 at 3.20 Å) and 2 Zr at 3.34 Å", "In": "2 Al at 2.95 Å, 6 Zr (4 at 3.14 and 2 at 3.20 Å) and 4 In (2 at 3.18 and 2 at 3.34 Å)", "Al": "6 Zr at 2.86 Å and 3 In at 2.95 Å"}, "shortest_distances_of_other_pairs_Å": {"Al–Al": 3.34}, "lowest_mixture_of_other_formulas": [{"formula": "Zr2In3", "space_group": "P4/m", "share_of_atoms": 0.625, "formation_energy_eV_per_atom": -0.42, "structure_is_from": "Alexandria"}, {"formula": "ZrAl2", "space_group": "P6_3/mmc", "share_of_atoms": 0.375, "formation_energy_eV_per_atom": -0.607, "structure_is_from": "the Materials Project"}], "energy_above_that_mixture_meV_per_atom": 94}, "structure": {"cell": {"a": 7.618, "c": 3.337}, "sites": [["Zr", "3f", 0.3999, 0, 0], ["In", "3g", 0.7588, 0, 0.5], ["Al", "2d", "1/3", "2/3", 0.5]], "relaxed_in": "r²SCAN", "before_relaxation": {"source": "a calculated one from the Alexandria database", "space_group": "P-62m", "cell": {"a": 7.692, "c": 3.312}, "sites": [["Zr", "3f", 0.3999, 0, 0], ["In", "3g", 0.7602, 0, 0.5], ["Al", "2d", "1/3", "2/3", 0.5]]}}, "notes_on_the_results": {"notes": ["No lower state came from starting with parallel spins."]}, "run_times": {"relaxation_and_ground_state": ["The learned potential PET-MAD, first guess at the structure, which DFT may not use (8 atoms): 16 s on 4 vCPUs (AMD EPYC).", "r²SCAN single point, 5 runs (8 atoms): from 6 s (275 k-points, spin-polarised, light settings) to 24 s (735 k-points) on 4 vCPUs, summing to 77 s.", "r²SCAN relaxation (8 atoms, 275 k-points, 5 steps): 21 s on 4 vCPUs (Intel Xeon).", "r²SCAN relaxation (8 atoms, 735 k-points, 4 steps): 10 s on 16 vCPUs (Intel Xeon).", "r²SCAN single point with band energies (8 atoms, 300 k-points, bands at 144 k-points): 10 s on 4 vCPUs (AMD EPYC).", "Together these used 11 vCPU-minutes."]}}